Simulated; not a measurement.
{"formula": "Ba2Ni3CuSi2", "space_group": "P3m1", "property": "electric field gradients and quadrupole couplings", "method": {"name": "r²SCAN", "program": "our DFT code", "known_error": "In our tests on 74 crystals, 83 quadrupole couplings of various elements lay typically 10% from the measured ones, and within 25% four times in five, though small ones can be far off."}, "notes": ["The gradients are for atoms at rest. Vzz is the tensor's principal value of largest size. A coupling is the size of eQVzz/h, for the isotope's tabulated quadrupole moment Q (Stone, IAEA, INDC(NDS)-0833, 2021). A site's number counts its element's sites in the structure's order."], "caution": "Some of these results are doubtful; see the notes after them.", "structure": {"cell": {"a": 4.066, "c": 11.214}, "sites": [["Ba", "1a", 0, 0, 0], ["Ba", "1b", "1/3", "2/3", 0.4925], ["Ni", "1a", 0, 0, 0.274], ["Ni", "1a", 0, 0, 0.7189], ["Ni", "1b", "1/3", "2/3", 0.2139], ["Cu", "1b", "1/3", "2/3", 0.7763], ["Si", "1c", "2/3", "1/3", 0.2446], ["Si", "1c", "2/3", "1/3", 0.7368]], "relaxed_in": "r²SCAN", "starting_structure": "a calculated one from the Open Quantum Materials Database"}, "values": {"sites": {"Ba1": {"Vzz_1e21_V_per_m2": -23.5, "asymmetry": 0.0, "isotope": "137Ba", "quadrupole_coupling_size_MHz": 134, "highest_NQR_line_MHz": 67.1}, "Ba2": {"Vzz_1e21_V_per_m2": -23.0, "asymmetry": 0.0, "isotope": "137Ba", "quadrupole_coupling_size_MHz": 131, "highest_NQR_line_MHz": 65.5}, "Ni1": {"Vzz_1e21_V_per_m2": 4.43, "asymmetry": 0.0, "isotope": "61Ni", "quadrupole_coupling_size_MHz": 17.3, "highest_NQR_line_MHz": 8.67}, "Ni2": {"Vzz_1e21_V_per_m2": 4.17, "asymmetry": 0.0, "isotope": "61Ni", "quadrupole_coupling_size_MHz": 16.3, "highest_NQR_line_MHz": 8.16}, "Ni3": {"Vzz_1e21_V_per_m2": 4.25, "asymmetry": 0.0, "isotope": "61Ni", "quadrupole_coupling_size_MHz": 16.7, "highest_NQR_line_MHz": 8.33}, "Cu": {"Vzz_1e21_V_per_m2": 7.54, "asymmetry": 0.0, "Vzz_axis": "along c", "isotope": "63Cu", "quadrupole_coupling_size_MHz": 40.1, "highest_NQR_line_MHz": 20.1}, "Si1": {"Vzz_1e21_V_per_m2": 4.67, "asymmetry": 0.0}, "Si2": {"Vzz_1e21_V_per_m2": 3.96, "asymmetry": 0.0}}}, "ground_state": {"method": "r²SCAN", "program": "our DFT code", "energy_above_hull_meV_per_atom": 34, "magnetic_order": "none"}, "notes_on_the_results": {"notes": ["By Löwdin's projections, Cu's d orbitals hold 9.71 electrons, and dxy + dx²−y² − (dxz + dyz)/2 − dz² is −0.06, with z along the axis of Vzz. These counts move charge from anions to cations, so they compare only between sites with like neighbours, and to about 0.03 electron. A positive imbalance makes Vzz more positive, but uneven p orbitals, which aren't counted, often outweigh it.", "The gradient at Ni1, Ni2 and Ni3 is less sure than the known error says. In our repeats of gradients over 0.3 × 10²¹ V/m² that passed our other checks, our DFT code's and VASP's sizes differed by over a quarter at 17 of 48 sites of Ni and 12 of 44 of Ir, against 4% of all others.", "At Ba1, Ba2, Ni1, Ni2, Ni3, Si1 and Si2, a coarser mesh of k-points may change the gradient by up to a quarter, or by 0.04 × 10²¹ V/m² where it is small."]}, "run_times": {"this_property": ["Our DFT code, r²SCAN single point with electric field gradients, 2 runs (8 atoms): 22 s (1,458 k-points) and 41 s (3,087 k-points) on 16 vCPUs (AMD EPYC).", "Our DFT code, r²SCAN single point (8 atoms, 576 k-points): 44 s on 4 vCPUs (AMD EPYC).", "Together these used 20 vCPU-minutes."]}}